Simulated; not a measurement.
{"formula": "AgIn4AlSe8", "space_group": "P-42m", "property": "electronic permittivity and Born charges", "method": {"name": "HSE06 perturbation theory, with the ions held, on the structure from r²SCAN+rVV10", "program": "dft", "known_error": "In our tests of HSE06 on 19 crystals without moments, the electronic permittivity was typically 2% from the measured one, and at worst 35% too low."}, "notes": ["The indices and the reflectance, at normal incidence, hold well below the gap and above the vibrations, and the polarisability is by Clausius and Mossotti's relation. A single permittivity is a mean over directions, and the single index and the reflectance follow from the mean electronic permittivity. The principal indices are listed lowest first, and the birefringence is their spread.", "Tensors have x along a and y in the plane of a and b, and a Born tensor is that of the atom at its site's listed position, with a row for each direction of the field. An element's sites are numbered in the structure's order.", "The structure's stability wasn't tested in HSE06.", "The remaining notes are on the crystal's structure and ground state.", "r²SCAN+rVV10 puts Cu's and Ag's filled d levels too high, so such a compound's gap is typically 0.6 to 1.1 eV too narrow, and can close."], "caution": "Some of these results are doubtful; see the notes after them.", "structure": {"cell": {"a": 5.8, "c": 11.512}, "sites": [["Ag", "1a", 0, 0, 0], ["In", "4m", 0, 0.5, 0.2527], ["Al", "1b", 0.5, 0.5, 0.5], ["Se", "4n", 0.2423, 0.2423, 0.3992], ["Se", "4n", 0.2727, 0.2727, 0.8792]], "relaxed_in": "r²SCAN+rVV10", "starting_structure": "a calculated one, made by putting other elements into a structure from the Materials Project or the Crystallography Open Database and relaxing it with the learned potential PET-OMat"}, "values": {"electronic_permittivity": 6.54, "refractive_index": 2.56, "principal_refractive_indices": [2.543, 2.563, 2.563], "birefringence": 0.02, "reflectance_below_the_gap": 0.192, "electronic_polarisability_Å3_per_formula_unit": 60.0, "electronic_permittivity_tensor": [[6.57, 0, 0], [0, 6.57, 0], [0, 0, 6.47]], "born_charges_e": [{"site": "Ag", "mean": 1.09, "tensor": [[1.01, 0, 0], [0, 1.01, 0], [0, 0, 1.26]]}, {"site": "In", "mean": 2.84, "tensor": [[3.21, -0.3, 0], [0.45, 2.8, 0], [0, 0, 2.5]]}, {"site": "Al", "mean": 2.42, "tensor": [[2.25, 0, 0], [0, 2.25, 0], [0, 0, 2.75]]}, {"site": "Se1", "mean": -2.02, "tensor": [[-2.0, 0.48, -0.36], [0.48, -2.0, -0.36], [-0.54, -0.54, -2.06]]}, {"site": "Se2", "mean": -1.7, "tensor": [[-1.83, 0.8, 0.26], [0.8, -1.83, 0.26], [0.09, 0.09, -1.44]]}]}, "ground_state": {"method": "r²SCAN+rVV10", "program": "dft", "energy_above_hull_meV_per_atom": 12, "magnetic_order": "none"}, "notes_on_the_results": {"notes": ["Those differ slightly, which adds to the error of any difference between the runs, and can by itself fail a check.", "The field's k-mesh was a little too coarse. So HSE06's response is corrected by two thirds of the change that r²SCAN shows from that mesh to a converged one, since HSE06's electronic permittivity changed by about that share in our tests. Uncorrected, the mean electronic permittivity is 6.38.", "Where the gap without exact exchange is narrow or closed, as it is here, HSE06's electronic permittivity can be far off."]}, "run_times": {"this_property": ["HSE06 single point (14 atoms, 32 k-points): 30 s on 16 vCPUs (AMD EPYC).", "HSE06 DFPT permittivity and Born charges with their ground state (14 atoms, 32 k-points): 19 min on 32 vCPUs (AMD EPYC).", "r²SCAN DFPT permittivity and Born charges with their ground state (14 atoms, 32 k-points): 2.5 min on 16 vCPUs (AMD EPYC).", "r²SCAN DFPT permittivity and Born charges with their ground state (14 atoms, 64 k-points, 216-point k-mesh for the density and further k-points of its own for the field's response): 2.0 min on 16 vCPUs (AMD EPYC).", "Together these used 11 vCPU-hours."]}}